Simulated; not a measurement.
{"formula": "MgRhAu2", "space_group": "I4/mmm", "property": "optical response and colour of a metal", "method": {"name": "r²SCAN", "program": "dft", "known_error": "In our tests on 21 metals, its reflectance near 633 nm missed the measured one by 4 percentage points in the median, but by 19 to 28 in copper, TiN and AuAl₂, and in an earlier test by 38 in VN."}, "notes": ["The spectrum is that of independent particles, without local fields or spin–orbit coupling. The free electrons' damping isn't calculated, but taken as 0.1 eV. The transitions between bands are smeared by 0.1 eV, and their lifetimes, which would smooth peaks and dips, are left out.", "A reflectance is a flat surface's at normal incidence, and the colour is that of its mirror reflection in daylight. They and ε are means over polarisations. The film is free-standing and has that mean ε, and the sunlight is AM1.5G. The sphere is far smaller than the wavelength, and a value for a range is a mean over photon energy.", "r²SCAN puts the filled d bands of Au too high, so any transitions from them begin too low, in a true metal by some tenths of an eV.", "The lowest plasmon is taken as the first energy at which ε₁ rises through zero with an ε₂ under 2, or under 5 if that zero is sharp."], "structure": {"cell": {"a": 4.101, "c": 7.75}, "sites": [["Mg", "2a", 0, 0, 0], ["Rh", "2b", 0, 0, 0.5], ["Au", "4d", 0, 0.5, 0.25]], "relaxed_in": "r²SCAN", "starting_structure": "a calculated one from the Alexandria database"}, "values": {"unscreened_plasma_energy_of_free_electrons_eV": 4.76, "polarisation_of_plasmon_and_onset": "none, as they are those of the mean ε", "lowest_plasmon_eV": null, "interband_onset_eV": null, "reflectance_percent": {"450 nm": 54, "550 nm": 55, "633 nm": 59, "650 nm": 59}, "permittivity_at_633_nm": {"ε1": -3.9, "ε2": 20}, "interband_ε2": {"0.5 eV": 82, "0.75 eV": 35, "1 eV": 26, "1.25 eV": 24, "1.5 eV": 22, "2 eV": 19, "3 eV": 12, "5 eV": 5.0}, "plasmonic_quality_−ε1/ε2_at_633_nm": 0.19, "colour_CIELAB": {"L*": 79, "a*": 3, "b*": 3, "C*": 4}, "sunlight_absorbed_by_an_opaque_piece_percent": 38, "daylight_through_a_10_nm_film_percent": 26, "width_of_hyperbolic_range_eV": 0.0, "absorption_of_a_small_sphere_in_water_um2_per_um3": {"400 to 700 nm": 18, "700 to 1350 nm": 5.7}, "mean_interband_ε2_from_800_to_2500_nm": 33}, "ground_state": {"method": "r²SCAN", "program": "dft", "energy_above_hull_meV_per_atom": 101, "magnetic_order": "none"}, "notes_on_the_results": {"notes": ["The free electrons' plasma energy is 4.76 eV (4.7 across c and 4.8 along c). The mean ε₁ first rises through zero at 8.18 eV, but with an ε₂ of 2.9 that is too damped to count as a plasmon. With such a loss a zero counts only if its width is under a fifth of its energy, and this one's width is 4.46 eV. The mean ε has no plasmon up to 24 eV.", "The mean ε₂ of the transitions between bands is already over 1 at 0.3 eV, the lowest energy that is looked at, so no onset is given.", "At 633 nm, by axis, ε is −6.9 + 17i across c and 2.3 + 26i along c. Depending on the polarisation, it reflects 60% across c and 56% along c, a contrast of 4 points.", "The absorption of a small sphere of it in water has no strong, clear peak between 0.5 and 5 eV, but rises to 83 μm² per μm³ by 5 eV. The sphere's plasmon needs ε₁ near −3.5 and a small ε₂.", "From 1.34 eV to 1.99 eV, ε₁ is negative for one polarisation and positive for another, and that is the widest of several such stretches. But to count as hyperbolic it has to be larger in size than ε₂ in both, and no such range is 0.05 eV wide. Within that stretch it comes nearest at 1.80 eV, where ε is −8.3 + 19i across c and 7.1 + 20i along c."]}, "run_times": {"this_property": ["r²SCAN single point with independent-particle optics (4 atoms, 972 k-points, 486-point k-mesh for the optics, 60 bands, k·p interpolation between the k-points): 43 s on 4 vCPUs (Intel Xeon)."]}}